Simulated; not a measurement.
{"material": "amorphous Al₇₇Ge₁₃B₁₀ oxide", "nominal_atomic_percent": {"Al": 30.02, "B": 3.9, "Ge": 5.07, "O": 61.01}, "how_its_cells_were_made": "The learned potential PET-MAD-S 1.6 cooled 6 melts of about 100 atoms (starting temperature 3100 to 3500 K) at 84 to 98 K/ps, with its pressure corrected to DFT's, to 45% of their starting temperature, and then to 300 K in a few ps. VASP, in r²SCAN+rVV10 without spin, then relaxed each glass's atoms and volume at 0 K. Springs kept the hot anions from pairing. So fast a quench leaves more disorder than a real glass has, and the composition may really crystallise or unmix.", "cell": "Number 2 of 6. One cell's values scatter about the glass's.", "atoms_in_the_cell": {"Al": 30, "B": 4, "Ge": 5, "O": 61}, "structure": {"method": "A learned potential's quench, last relaxed in r²SCAN+rVV10 by our DFT code.", "cubic_cell_side_angstrom": 10.203, "positions_angstrom": {"Al": [[8.35, 1.54, 3.9], [2.35, 1.83, 1.82], [3.97, 5.63, 2.27], [3.58, 0.13, 9.29], [4.6, 2.92, 0.25], [0.92, 7.46, 2.8], [3.83, 3.19, 4.51], [0.62, 0.35, 4.11], [8.59, 5.46, 2.55], [1.51, 3.9, 9.52], [7.33, 4.12, 5.58], [5.93, 1.43, 5.64], [9.6, 0.2, 8.37], [1.55, 5.37, 6.6], [9.02, 8.21, 0.41], [0.5, 7.63, 7.72], [9.72, 3.02, 7.9], [3.55, 8.81, 1.7], [2.84, 9.23, 4.77], [6.51, 8.35, 5.14], [6.26, 9.84, 0.04], [1.68, 0.51, 6.99], [6.24, 7.79, 1.9], [0.91, 9.74, 1.16], [5.01, 0.75, 2.82], [8.74, 8.5, 3.65], [9.65, 3.2, 1.09], [8.84, 6.28, 5.41], [6.5, 6.32, 7.75], [3.76, 2.63, 7.59]], "B": [[7.66, 1.34, 1.65], [7.23, 9.06, 7.76], [0.17, 6.25, 0.03], [10.02, 3.33, 5.27]], "Ge": [[4.57, 5.7, 5.41], [6.63, 4.91, 0.56], [6.61, 1.77, 8.73], [1.36, 4.42, 3.35], [3.62, 7.64, 7.64]], "O": [[1.25, 5.5, 0.01], [8.22, 7.89, 5.27], [3.15, 3.17, 6.1], [0.87, 9.31, 7.64], [4.31, 4.75, 3.73], [7.26, 8.43, 0.47], [7.62, 5.56, 6.66], [4.48, 7.26, 1.87], [6.52, 8.02, 7.27], [1.12, 4.1, 7.77], [6.99, 8.55, 3.26], [3.08, 0.98, 7.87], [6.77, 5.95, 9.4], [5.0, 1.15, 9.69], [5.32, 7.12, 4.78], [0.08, 6.47, 6.45], [2.09, 6.79, 7.87], [8.57, 9.11, 7.78], [9.99, 7.26, 9.3], [2.84, 5.88, 5.53], [4.14, 1.99, 1.75], [9.75, 3.49, 9.58], [4.76, 1.72, 4.34], [6.2, 3.29, 9.67], [4.72, 6.25, 7.36], [3.75, 9.67, 3.31], [6.92, 6.14, 1.95], [9.72, 8.73, 2.05], [5.19, 9.58, 1.4], [1.89, 8.23, 1.49], [1.3, 8.65, 4.1], [9.16, 3.56, 6.3], [6.83, 1.14, 2.73], [0.4, 1.5, 7.64], [3.33, 3.33, 9.21], [10.08, 4.27, 2.48], [5.53, 2.11, 7.28], [9.45, 6.42, 1.07], [0.76, 4.36, 5.04], [8.88, 1.82, 2.05], [5.55, 4.26, 5.75], [6.5, 10.02, 8.48], [7.99, 4.09, 1.35], [3.45, 8.75, 6.31], [1.16, 0.7, 2.49], [2.11, 5.9, 2.74], [6.26, 10.0, 5.52], [1.36, 2.84, 0.82], [9.12, 10.17, 4.18], [8.15, 4.98, 4.27], [9.64, 6.77, 3.58], [9.99, 2.23, 4.47], [8.28, 1.74, 8.18], [1.93, 0.54, 5.28], [7.35, 1.0, 0.39], [4.83, 4.59, 1.05], [2.4, 3.02, 3.32], [3.97, 8.63, 9.07], [2.58, 0.2, 0.55], [9.89, 9.83, 10.06], [7.3, 2.38, 5.06]]}}, "density": {"method": "The volume that VASP's r²SCAN+rVV10 gave after the learned potential's quench.", "known_error": "It was 4% from the measured density (root mean square) in 45 oxide glasses and dense films.", "g_per_cm3": 3.43}, "thermal_conductivity": {"method": "Calculated by the harmonic theory of Allen and Feldman, in r²SCAN+rVV10 without spin, by our plane-wave PAW DFT code. That relaxed the cell's atoms again at its volume, to 0.003 eV/Å, and found its force constants by perturbation theory, at 500 eV and Γ. They were interpolated to 4×4×4 wavevectors, with the long-ranged forces of the Born charges. A mode's diffusivity sums its couplings to the others by the heat flux, and we gave that sum's delta function a Gaussian's standard deviation of 1.5 meV, which is four spacings of the lower half of the modes. The modes have Bose–Einstein statistics, and the structure is frozen at every temperature. Anharmonicity, the long free paths of sound waves, any electrons' heat and a film's interfaces are left out.", "known_error": "It usually reads low, and it failed its check on films. For about 55 bulk oxide glasses at room temperature, it gave a median 0.8 of the measured value, and 0.65 to 1.1 for eight in ten. About a quarter of those were measured as diffusivities, which we multiplied by our own heat capacities. For 19 oxide and nitride films the median was 0.8 too, but that range was 0.5 to 1.6, and it predicted the changes between one laboratory's films no better than assuming none. In–Zn and In–Ga–Zn oxides read 0.45 to 0.75, and no oxide of Hf or Zr could be checked. Other temperatures are nearly unchecked, and the cold values can be much lower still, as Si₃N₄'s was at 100 K.", "cautions": ["Some of these results are doubtful; see the notes after them."], "at_300_k_w_per_m_k": 1.3, "along_x_y_and_z_at_300_k_w_per_m_k": [1.39, 1.32, 1.18], "by_temperature_w_per_m_k": {"100 K": 0.512, "150 K": 0.799, "200 K": 1.02, "250 K": 1.18, "300 K": 1.3, "400 K": 1.45, "500 K": 1.54, "600 K": 1.59}, "notes_on_the_results": {"cautions": ["In this cell, halving or doubling the Gaussian changes the value at 100 K by 10%."]}}, "dielectric_response": {"method": "Perturbation theory in r²SCAN+rVV10 by our DFT code, on a shifted 2×2×2 mesh, with the ions' part from the harmonic modes at Γ. One soft mode can dominate that part in a cell.", "known_error": "These weren't themselves checked against measurements. In 356 oxide cells both constants were a median 2% above those of a method in VASP, whose static constant erred by about 25% against measured oxides. That one was 1.6 to 1.8 times too high for five of nine films with much La or Zr, and only 0.4 to 0.6 of the four highest measured constants, those of Nb₂O₅, SrTa₂O₆, LaLuO₃ and a bismuth borate.", "electronic_dielectric_constant": 2.89, "static_dielectric_constant": 9.8, "mean_born_charges_e": {"Al": 2.84, "B": 2.21, "Ge": 3.52, "O": -1.83}}, "run_times": ["r²SCAN+rVV10 relaxation, perturbation theory with a field and Allen–Feldman sums in our DFT code (100 atoms): 333 s on 16 vCPUs (AMD EPYC)."]}